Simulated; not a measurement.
{"formula": "Cd2Si2As3P", "space_group": "C2", "property": "effective masses", "method": {"name": "r²SCAN without spin–orbit coupling or phonons, as the bare bands' conductivity masses, averaged over each edge's carriers at 300 K", "program": "The DFT code and BoltzTraP2 26.3.1", "known_error": "In our tests against HSE06 with spin–orbit coupling, r²SCAN's mean masses were 8% off for the electrons of 12 semiconductors and 13% off for the holes of nine, which were mostly too light."}, "notes": ["A carrier's mass is the harmonic mean over directions.", "The distance to the next band is the least at one k-point, among the states within 0.1 eV of the edge.", "A density-of-states mass gives the effective density of states at 300 K, and can lie under the conductivity mass where a band isn't parabolic.", "The remaining notes are on the crystal's structure and ground state.", "The gap in r²SCAN is typically 20 to 30% too narrow, by our tests."], "structure": {"cell": {"a": 12.241, "b": 5.881, "c": 5.842, "beta": 117.92}, "sites": [["Cd", "4c", 0.1211, 0, 0.8629], ["Si", "4c", 0.123, 0.5133, 0.3782], ["As", "2a", 0, 0.3008, 0], ["As", "4c", 0.2497, 0.7608, 0.2889], ["P", "2b", 0, 0.7117, 0.5]], "relaxed_in": "r²SCAN", "starting_structure": "a calculated one from the Open Quantum Materials Database"}, "values": {"electron_mass_mₑ": 0.2, "electron_masses_by_direction_mₑ": {"at 11° from the normal to the ab plane": 0.18, "along b": 0.19, "at 11° from a": 0.24}, "electron_density_of_states_mass_mₑ": 0.16, "effective_density_of_conduction_states_at_300_K_per_cm3": 1.6e+18, "conduction_bottom_at": "Γ", "distance_to_the_next_conduction_band_eV": 0.09, "hole_mass_mₑ": 0.32, "hole_masses_by_direction_mₑ": {"at 27° from the normal to the bc plane": 0.17, "along b": 0.48, "at 27° from c": 0.66}, "hole_density_of_states_mass_mₑ": 0.35, "effective_density_of_valence_states_at_300_K_per_cm3": 5.2e+18, "valence_top_at": "Γ", "distance_to_the_next_valence_band_eV": 0.23}, "ground_state": {"method": "r²SCAN", "program": "dft", "energy_above_hull_meV_per_atom": 3, "magnetic_order": "none"}, "run_times": {"this_property": ["r²SCAN single point with band energies (8 atoms, 60 k-points, bands at 85 k-points): 25 s on 4 vCPUs (Intel Xeon).", "r²SCAN single point with band energies, 4 runs (8 atoms, 60 k-points): from 12 s (bands at 265 k-points) to 25 s (bands at 320 k-points) on 16 vCPUs, summing to 65 s.", "BoltzTraP2, band interpolation and Boltzmann transport (8 atoms, 5 bands, 614 irreducible k-points): 8 s on 4 vCPUs (AMD EPYC).", "Together these used 20 vCPU-minutes."]}}